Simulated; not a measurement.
{"formula": "TaNb2", "space_group": "I4/mmm", "property": "electric field gradients and quadrupole couplings", "method": {"name": "r²SCAN", "program": "dft", "known_error": "In our tests on 74 crystals, 83 quadrupole couplings of various elements lay typically 10% from the measured ones, and within 25% four times in five, though small ones can be far off."}, "notes": ["The gradients are for atoms at rest. Vzz is the tensor's principal value of largest size. A coupling is the size of eQVzz/h, for the isotope's tabulated quadrupole moment Q (Stone, IAEA, INDC(NDS)-0833, 2021).", "Spin–orbit coupling is left out, which can move the gradients at and beside Ta. In our tests it moved some heavy elements' by next to nothing, and Bi's in Bi₂Se₃ by over half."], "caution": "Some of these results are doubtful; see the notes after them.", "values": {"sites": {"Ta": {"Vzz_1e21_V_per_m2": 1.39, "asymmetry": 0.0, "isotope": "181Ta", "quadrupole_coupling_size_MHz": 106, "highest_NQR_line_MHz": 22.8}, "Nb": {"Vzz_1e21_V_per_m2": -0.41, "asymmetry": 0.0, "Vzz_axis": "along c", "isotope": "93Nb", "quadrupole_coupling_size_MHz": 3.19, "highest_NQR_line_MHz": 0.532}}}, "structure": {"cell": {"a": 3.301, "c": 9.917}, "sites": [["Ta", "2a", 0, 0, 0], ["Nb", "4e", 0, 0, 0.3318]], "relaxed_in": "r²SCAN", "starting_structure": "a calculated one from the Alexandria database"}, "ground_state": {"method": "r²SCAN", "program": "dft", "energy_above_hull_meV_per_atom": 4, "magnetic_order": "none"}, "notes_on_the_results": {"notes": ["At Nb, a coarser mesh of k-points changes the gradient by 5%.", "By Löwdin's projections, Nb's d orbitals hold 4.40 electrons, and dxy + dx²−y² − (dxz + dyz)/2 − dz² is +0.02, with z along the axis of Vzz. These counts move charge from anions to cations, so they compare only between sites with like neighbours, and to about 0.03 electron. A positive imbalance makes Vzz more positive, but uneven p orbitals, which aren't counted, often outweigh it.", "At Ta, a coarser mesh of k-points may change the gradient by up to a quarter, or by 0.04 × 10²¹ V/m² where it is small."]}, "run_times": {"this_property": ["r²SCAN single point with electric field gradients (3 atoms, 18,432 k-points): 11 s on 16 vCPUs (AMD EPYC).", "r²SCAN single point with electric field gradients (3 atoms, 7,776 k-points): 14 s on 4 vCPUs (AMD EPYC).", "r²SCAN single point (3 atoms, 4,000 k-points): 14 s on 4 vCPUs (AMD EPYC).", "Together these used 4.8 vCPU-minutes."]}}